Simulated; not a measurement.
{"formula": "CaSc2Pd4Ge4", "space_group": "Immm", "property": "band gap", "method": {"name": "HSE06, without phonons or spin–orbit coupling", "program": "dft", "known_error": "In our tests HSE06 closed several narrow gaps, of up to 0.3 eV, and an optical one of 0.75 eV. A zero can also be false where the real crystal has a lower symmetry."}, "values": {"band_gap_eV": 0.0}, "structure": {"cell": {"a": 4.02, "b": 7.146, "c": 13.491}, "sites": [["Ca", "2a", 0, 0, 0], ["Sc", "4j", 0.5, 0, 0.3771], ["Pd", "8l", 0, 0.2986, 0.3251], ["Ge", "4h", 0, 0.1756, 0.5], ["Ge", "4i", 0, 0, 0.225]], "relaxed_in": "r²SCAN", "starting_structure": "a calculated one, made by putting other elements into a structure from the Materials Project or the Crystallography Open Database and relaxing it with the learned potential PET-OMat"}, "ground_state": {"method": "r²SCAN", "program": "dft", "energy_above_hull_meV_per_atom": 0, "band_gap_eV": 0.0, "magnetic_order": "none"}, "run_times": {"this_property": ["HSE06 single point with band energies (11 atoms, 80 k-points, bands at 8 k-points): 3.1 min on 16 vCPUs (AMD EPYC)."]}}